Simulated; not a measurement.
{"step": "iPr-dad* → CH3CH(CH3)NCHCNCH(CH3)CH3* + H*", "abbreviations": {"iPr-dad": "1,4-diisopropyl-1,4-diazabutadiene, C8H16N2"}, "face": "NiSi₂(111)", "about": "Part of a network of reactions for the thermal atomic layer deposition of NiSi2 on itself. The slab was cut from the crystal at rev-vdW-DF2's lattice (a = 5.437 Å), and is 10.9 Å thick, with its lowest 50% of atoms held and Si outermost. In rev-vdW-DF2 it had the lowest surface energy of 18 endings of 9 low-index faces that aren't polar, each in its smallest cell, at chemical potentials midway between those of the film's equilibria with its two neighbouring solids. In rev-vdW-DF2's tests of this slab with Cl, CO and an adatom, a finer k-mesh than the energies' moved an energy of adsorption by up to 0.02 eV (2.5%), a wider cell (where the site was the same) by 0.009 eV (1.1%), and more held layers by 0.01 eV (1.2%), where the percentages are of those energies' mean size.", "method": "Plane-wave PAW DFT in our DFT code. rev-vdW-DF2 made the structures and vibrations, from starts that learned potentials proposed, and r²SCAN+rVV10, optB88-vdW and RPBE are single points on those structures. optB88-vdW is close kin to rev-vdW-DF2, so their agreement shows little, and RPBE has no dispersion, so it binds large fragments too weakly. A star marks what is adsorbed. Each fragment is alone in its cell on a clean face, where a film that grows is crowded and rough. Energies are electronic, with no zero-point energy unless they say so. The slab is Ni48Si96, with its lowest 72 atoms held, in a cell of 1.54 nm² by 30 Å, with a dipole correction. Its k-mesh is 2×2 shifted for structures and 2×2 shifted for energies, which are extrapolated from a Gaussian smearing of 0.2 eV. Each energy had a search for lower electronic states. rev-vdW-DF2's also tested for a magnet, and the other methods have spin only where it found one. Wavenumbers are with the slab held still, so by the reduced mass the stretch of a bond to one of its atoms is too low, by up to about half where that atom is much the lighter. Reactants and products are each at their lowest found, and apart, from runs that aren't among those timed here. Free molecules and solids were relaxed in rev-vdW-DF2 too, in cells and meshes of their own, and each method has one cutoff for them and the slab. Atoms count as bonded within 1.22 times the sum of their covalent radii plus 0.1 Å, and hollows of different stacking aren't told apart.", "search": "The learned potential PET-MAD began 18 scans and 40 guesses with the bonds half made, and refined the lowest, which it also tried at 24 other places. Another learned potential climbed from 32 copies of the lowest tops. DFT tried 3 of the lowest paths, and a lower one may exist. Moves between sites and conformers are taken to be faster than the step. One calculator jumped between all these structures, which is the likely cause of any warning on its trajectory's energy.", "known_errors": ["Against 15 barriers of small molecules on Ru, Rh, Ir and NiAl, derived from measurements (three are those of functionals that match molecular beams, one of them RPBE), the mean absolute error was 0.41 eV (46% of the mean size) in rev-vdW-DF2, 0.50 (55%) in r²SCAN+rVV10, 0.35 (39%) in optB88-vdW and 0.16 (18%) in RPBE. On average rev-vdW-DF2 put the 7 from the gas 0.56 eV (77%) too low, the 5 splittings on the surface 0.29 eV (31%) too low and the 3 recombinations 0.28 eV (22%) too high. In rev-vdW-DF2, 29 differences between them of over 0.2 eV (0.87 on average) were 58% off, and 86% had the right sign. So rev-vdW-DF2 missed our pass mark (0.2 eV and 25%, with differences under 50% off and 85% right in sign). RPBE met it. Trends between faces are barely tested. No measured case had a halogen, a precursor or a large ligand, or was on Mo or a silicide.", "A random 162 steps were searched again on PET-MAD alone, about three times as hard and from another seed. In rev-vdW-DF2 its top was over 0.1 eV lower (about 14% of a typical barrier) in 24, and that much higher in 11. Only 10 of the lower ones were converged saddles that lead to the products, and those were at most 0.5 eV lower.", "As a test of the program alone, VASP made r²SCAN+rVV10 single points on the same structures for 1099 steps of smaller fragments without spin. Its barriers differed from our DFT code's by a mean 0.004 eV (0.6% of their mean size), and by at most 0.03."], "outcome": "The top is a saddle that was converged on DFT's forces, with a negative curvature along its mode. DFT relaxations from its two sides gave the structures before and after it. Those could stop at 0.05 eV/Å, so either may be a shelf and no true minimum.", "top_above_the_reactants_eV": {"rev-vdW-DF2": 1.18, "r²SCAN+rVV10": 1.18, "optB88-vdW": 1.3, "RPBE": 1.32, "range": "0.14 eV, 11% of their mean size (0.12 eV without RPBE)"}, "top_above_the_free_molecule_eV": {"rev-vdW-DF2": -1.49, "r²SCAN+rVV10": -1.81, "optB88-vdW": -1.53, "RPBE": 0.43, "range": "2.24 eV, 170% of their mean size (0.32 eV without RPBE)", "signs": "differ, but only by RPBE's"}, "reaction_energy_eV": {"rev-vdW-DF2": 0.47, "r²SCAN+rVV10": 0.42, "optB88-vdW": 0.55, "RPBE": 0.62, "range": "0.20 eV, 39% of their mean size (0.13 eV without RPBE)", "signs": "agree"}, "rates": {"about": "By transition-state theory, at kT/h over the highest in free energy of the top and the two sides, with no tunnelling, diffusion or count of equivalent paths. Where two fragments meet, a constant is per site, and is to be multiplied by both coverages. The adsorbate's atoms vibrate harmonically on a rigid slab, with imaginary modes and those under 50 cm⁻¹ raised to that, which understates the entropy of what is loosely bound.", "°C": [200, 300, 400], "forward": {"rev-vdW-DF2_zero_point_change_to_the_top_eV": -0.18, "rev-vdW-DF2_prefactor_over_the_top_at_300_°C_per_s": "6.3e+12", "log10_rate_constant_per_s": {"rev-vdW-DF2": [2.0, 4.0, 5.3], "r²SCAN+rVV10": [2.1, 4.0, 5.4], "optB88-vdW": [0.8, 2.9, 4.4], "RPBE": [0.6, 2.7, 4.3], "range": [1.5, 1.3, 1.1], "range_without_RPBE": [1.3, 1.1, 1.0]}}, "backward": {"rev-vdW-DF2_zero_point_change_to_the_top_eV": -0.06, "rev-vdW-DF2_prefactor_over_the_top_at_300_°C_per_s": "1.3e+13", "log10_rate_constant_per_s": {"rev-vdW-DF2": [6.1, 7.4, 8.3], "r²SCAN+rVV10": [5.6, 7.0, 7.9], "optB88-vdW": [5.6, 7.0, 7.9], "RPBE": [6.1, 7.4, 8.3], "range": [0.5, 0.4, 0.4], "range_without_RPBE": [0.5, 0.4, 0.4]}}, "from_the_gas": {"about": "Of an ideal gas that is trapped at every collision, and then either leaves or takes this step, on 15 sites a nm².", "collisions_per_site_and_s_at_10_Pa": [6800.0, 6200.0, 5700.0], "log10_chance_per_collision": {"rev-vdW-DF2": [0.0, 0.0, 0.0], "r²SCAN+rVV10": [0.0, 0.0, 0.0], "optB88-vdW": [0.0, 0.0, 0.0], "RPBE": [-10.1, -9.4, -8.8], "range": [10.1, 9.4, 8.8], "range_without_RPBE": [0.0, 0.0, 0.0]}}}, "in_rev-vdW-DF2": {"apart": {"iPr-dad*": "N to 1 Si (×2)", "CH3CH(CH3)NCHCNCH(CH3)CH3*": "N to 1 Si (×2); C to 1 Ni and 1 Si", "H*": "H to 1 Si"}, "along_the_path": {"before": {"eV_against_the_top_on_the_structures_mesh": -0.6, "parting_C14–H15_Å": 1.09, "bonded": "N to 1 Si (×2)"}, "top": {"eV_against_the_top_on_the_structures_mesh": 0.0, "parting_C14–H15_Å": 1.48, "bonded": "N to 1 Si (×2); C to 1 Ni and 1 Si; H to 1 Si"}, "after": {"eV_against_the_top_on_the_structures_mesh": -0.68, "parting_C14–H15_Å": 2.8, "bonded": "N to 1 Si (×2); C to 1 Ni and 1 Si; H to 1 Si"}}, "at_the_top": {"bonds_to_the_slab_Å": {"N11–Si(s)": [1.8], "C14–Ni(s)": [2.04], "C14–Si(s)": [2.4], "H15–Si(s)": [1.71], "N16–Si(s)": [1.75]}, "own_bonds_Å": {"C1–C5": 1.53, "C5–C7": 1.53, "C5–N11": 1.48, "N11–C12": 1.34, "C12–C14": 1.42, "C14–N16": 1.41, "N16–C17": 1.47, "C17–C19": 1.52, "C17–C23": 1.53}, "bader_charge_e": -1.58, "bader_charges_e": {"C1": 0.02, "C5": 0.34, "C7": 0.02, "N11": -1.43, "C12": 0.48, "C14": 0.14, "N16": -1.41, "C17": 0.36, "C19": 0.02, "C23": 0.02}, "work_function_eV": {"clean": 4.74, "with_it": 3.91}, "d_band_centre_of_the_bonded_atoms_when_clean_eV": -2.66, "largest_move_of_a_slab_atom_Å": 0.15, "wavenumbers_cm-1": "1061i 43 46 65 75 94 114 141 165 182 217 221 231 243 258 274 302 372 393 415 449 474 497 522 625 667 777 839 851 902 907 912 923 924 961 985 1079 1098 1110 1117 1152 1158 1163 1184 1218 1270 1287 1303 1325 1347 1347 1364 1366 1378 1427 1429 1430 1431 1440 1442 1450 1453 1459 2842 2904 2933 2935 2938 2939 3000 3003 3005 3008 3014 3015 3020 3021 3043", "structure_Å": "C1 0.00 0.00 3.49; H2 0.73 -0.54 2.87; H3 0.54 0.58 4.25; H4 -0.62 -0.74 4.02; C5 -0.89 0.89 2.62; H6 -1.46 0.24 1.93; C7 -1.89 1.71 3.44; H8 -2.53 2.32 2.78; H9 -2.54 1.04 4.02; H10 -1.37 2.38 4.14; N11 -0.09 1.77 1.75; C12 0.79 2.64 2.25; H13 0.99 2.62 3.32; C14 1.44 3.55 1.38; H15 0.54 4.72 1.47; N16 2.76 3.97 1.64; C17 3.32 4.02 2.99; H18 3.14 3.03 3.48; C19 4.82 4.25 2.94; H20 5.32 3.49 2.32; H21 5.24 4.20 3.95; H22 5.05 5.24 2.52; C23 2.61 5.11 3.80; H24 2.81 6.09 3.35; H25 1.52 4.97 3.82; H26 2.97 5.11 4.84; Si(s) -0.07 1.65 -0.05; Ni(s) 1.15 3.53 -0.64; Si(s) 3.41 3.72 0.03; Si(s) -0.01 5.60 0.12"}}, "notes": ["Whatever has over nine atoms other than H is in a wider cell than the rest. Each energy is taken against its own cell's clean slab.", "No barrier was sought between the gas and its adsorbed state."], "run_times": ["a search for a fragment's poses with the learned potential PET-MAD (170 atoms): 2,934 s on 16 vCPUs (Intel Xeon).", "a search for a step's saddles with the learned potential PET-MAD (170 atoms): 2,522 s on 16 vCPUs (Intel Xeon).", "rev-vdW-DF2 search for a saddle and its ends in our DFT code, with the learned potential PET-MAD choosing the steps, 2 runs (170 atoms): 1,214 to 2,550 s each on 16 vCPUs (AMD EPYC, Intel Xeon).", "rev-vdW-DF2 relaxation of a slab in our DFT code (144 atoms): 56 s on 16 vCPUs (AMD EPYC).", "rev-vdW-DF2 single point on a slab in our DFT code, with a search for lower electronic states, 3 runs (144 to 170 atoms): 43 to 505 s each on 16 vCPUs (AMD EPYC).", "r²SCAN+rVV10 single point on a slab in our DFT code, with a search for lower electronic states, 2 runs (144 to 170 atoms): 229 to 392 s each on 16 vCPUs (AMD EPYC).", "optB88-vdW single point on a slab in our DFT code, with a search for lower electronic states, 2 runs (144 to 170 atoms): 49 to 209 s each on 16 vCPUs (AMD EPYC, Intel Xeon).", "RPBE single point on a slab in our DFT code, with a search for lower electronic states, 2 runs (144 to 170 atoms): 35 to 82 s each on 16 vCPUs (AMD EPYC, Intel Xeon).", "searches for saddles and their ends with a learned potential, and not DFT (170 atoms): 22 s on one shared H100.", "rev-vdW-DF2 force constants of an adsorbate by finite differences in our DFT code, 5 runs (170 atoms): 1,033 to 3,078 s each on 16 vCPUs (AMD EPYC, Intel Xeon)."]}